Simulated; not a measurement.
{"series": "Decomposition of Al(CH3)I(L) in the gas", "what_changes": "the ligand L", "about": "These values are gathered from the members' own records, and the series may have further members that aren't given here. A pair of members is compared in the methods that have both. The methods disagree on it if two put it in opposite orders, each by more than any stated margin, and it's otherwise too close to tell if one is within that margin. Signs are counted likewise. A percentage is null where the mean size is within the margin. Agreement between methods doesn't show that they're right.", "quantities": [{"quantity": "log10 of the forward rate per second of the first step of decomposition, or of a ceiling on it, at 300 °C", "methods_and_checks": ["Single points in Gaussian bases in the DFT code, on PBE0-D3(BJ) structures, for the single steps that a search with the learned potential OrbMol-v2 found likeliest. Saddles have transition-state theory's rates, and bonds that break without one a ceiling, from rejoining at every collision. The rates are for 10 Pa of the vapour in 100 Pa of N2, and are forward ones alone, so less is lost where the products rejoin. Surfaces, chains and routes of several steps aren't counted, and can be far faster. Against 5 measured rates of silanes' and aluminium alkyls' eliminations at high pressure, the rates were off by a mean factor of 18.1 in ωB97M-V, 19.8 in PBE0-D3(BJ) and 86.0 in r²SCAN-D4. As free-energy barriers, in ωB97M-V, 8 differences between them of over 0.2 eV (0.68 on average) were 29% off, and 100% had the right sign. So ωB97M-V missed our pass mark (tenfold, with differences under 50% off and 85% right in sign). No transition metal's rate was checked, nor the slowing at low pressure."], "members": [{"member": "Al(CH3)ClI", "note": "In ωB97M-V at 300 °C the fastest is Al(CH3)ClI → AlClI + CH3, which has only a ceiling. It's for single molecules, with no oligomer counted. Its own record has doubts.", "ωB97M-V": -14.4, "PBE0-D3(BJ)": -12.6, "r²SCAN-D4": -11.5, "ωB97M(2)": -14.1, "CCSD(T)": -13.7}, {"member": "AlH(CH3)I", "note": "In ωB97M-V at 300 °C the fastest is AlH(CH3)I → Al(CH3) + HI, which has the rate of its saddle. It's for single molecules, with no oligomer counted. Its own record has doubts.", "ωB97M-V": -11.1, "PBE0-D3(BJ)": -9.1, "r²SCAN-D4": -9.7, "ωB97M(2)": -11.4, "CCSD(T)": -10.5}], "agreement": {"margin": 0.5, "all methods": {"on_each_member's_sign": {"agree": 2, "disagree": 0}, "on_each_pair's_order": {"agree": 1, "disagree": 0}}, "PBE0-D3(BJ) against ωB97M-V": {"on_each_member's_sign": {"agree": 2, "disagree": 0}, "on_each_pair's_order": {"agree": 1, "disagree": 0}, "mean_difference": 1.9, "mean_absolute_difference_as_percent_of_the_mean_size": 14.9, "mean_absolute_difference_in_changes_between_members_as_percent_of_their_mean_size": 6.1}, "r²SCAN-D4 against ωB97M-V": {"on_each_member's_sign": {"agree": 2, "disagree": 0}, "on_each_pair's_order": {"agree": 1, "disagree": 0}, "mean_difference": 2.15, "mean_absolute_difference_as_percent_of_the_mean_size": 16.9, "mean_absolute_difference_in_changes_between_members_as_percent_of_their_mean_size": 45.5}, "ωB97M(2) against ωB97M-V": {"on_each_member's_sign": {"agree": 2, "disagree": 0}, "on_each_pair's_order": {"agree": 1, "disagree": 0}, "mean_difference": 0.0, "mean_absolute_difference_as_percent_of_the_mean_size": 2.4, "mean_absolute_difference_in_changes_between_members_as_percent_of_their_mean_size": 18.2}, "CCSD(T) against ωB97M-V": {"on_each_member's_sign": {"agree": 2, "disagree": 0}, "on_each_pair's_order": {"agree": 1, "disagree": 0}, "mean_difference": 0.65, "mean_absolute_difference_as_percent_of_the_mean_size": 5.1, "mean_absolute_difference_in_changes_between_members_as_percent_of_their_mean_size": 3.0}}}]}